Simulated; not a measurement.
{"formula": "SmZrF7", "space_group": "P2_1", "property": "Bader charges", "method": {"name": "r²SCAN, with Bader's analysis of the density", "program": "our DFT code", "known_error": "In our tests on ten compounds of lanthanides with 4f in the core, our DFT code's charge on the lanthanide was 0.03 to 0.08 e higher than VASP's, and no other element's differed by more."}, "notes": ["A Bader charge is not an oxidation state: in a salt it's usually smaller, and in an alloy it also counts how the atoms share the space.", "Our own script averages the atoms' charges, and gives any maximum of the density on a bond between two like atoms of a non-metal or metalloid to those atoms.", "The remaining notes are on the crystal's structure and ground state.", "Sm is calculated as trivalent, with its 4f electrons held in the core, so their moment and levels are left out. Its PAW file is pslibrary's, regenerated with an added f projector that was set by agreement with VASP.", "Sm's empty 4f level may really lie below the conduction band, and narrow the gap.", "The gap in r²SCAN is usually too narrow, unless a real 4f level lies inside it."], "caution": "The crystal's structure or ground state is in some doubt; see the notes after the results.", "values": {"mean_charges_e": {"Sm": 2.45, "Zr": 2.91, "F": -0.77}, "mean_basin_volumes_Å3": {"Sm": 14.6, "Zr": 9.9, "F": 16.0}}, "structure": {"cell": {"a": 6.164, "b": 5.81, "c": 8.331, "beta": 102.7}, "sites": [["Sm", "2a", 0.155, 0, 0.1873], ["Zr", "2a", 0.3128, 0.9908, 0.7249], ["F", "2a", 0.0666, 0.2231, 0.711], ["F", "2a", 0.0526, 0.3098, 0.0247], ["F", "2a", 0.1014, 0.7215, 0.7088], ["F", "2a", 0.2637, -0.0015, 0.4786], ["F", "2a", 0.3579, 0.9856, 0.9715], ["F", "2a", 0.4484, 0.2519, 0.2676], ["F", "2a", 0.4418, 0.728, 0.2551]], "relaxed_in": "r²SCAN", "starting_structure": "a measured one from the Crystallography Open Database"}, "ground_state": {"method": "r²SCAN", "program": "our DFT code", "energy_above_hull_meV_per_atom": 27, "magnetic_order_without_4f_moments": "none"}, "notes_on_the_results": {"notes": ["The basins leave out 6% of the cell, where the density is under 0.001 electrons per bohr³.", "The remaining notes are on the crystal's structure and ground state.", "Another structure of this formula, one from the Materials Project in space group P2_1/c, lies 5 meV per atom below the crystal."]}, "run_times": {"this_property": ["Our DFT code, r²SCAN single point with Bader charges (18 atoms, 150 k-points): 17 s on 16 vCPUs (AMD EPYC)."]}}